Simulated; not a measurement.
{"title": "Diffusion of Zn through θ-TaN, by N vacancies", "series": ["Guests in θ-TaN, on the N site", "Zn in conducting nitrides, on a non-metal's site"], "method": "Plane-wave PAW DFT in our DFT code, in a neutral periodic cell of the ideal crystal, of fixed size, at 0 K, with no zero-point energy or spin–orbit coupling. The learned potential PET-OMat-S 1.0 proposed starting structures, and gives none of the values. r²SCAN relaxed them with quicker settings: a 2×2×2 k-mesh, a smearing of 0.2 eV, coarser grids, larger cores for a host's late metals, and plane waves that fade out around 390 eV. r²SCAN's energies are single points at those structures, on a 6×6×6 mesh (interpolated from a coarser one) with that cutoff at 510 eV and a search for lower electronic and magnetic states, and are extrapolated from a smearing of 0.1 eV to none. PBEsol, RPBE and optB86b-vdW gave single points on the coarse mesh, with spin only where r²SCAN has moments and with those structures stretched to each one's own lattice, and take r²SCAN's correction for the mesh. Tantalum has 13 valence electrons.", "search": "The potential found 10 forms and tried 45 paths between them. r²SCAN then made 15 relaxations, screened the saddles that could matter by single points, and made 10 climbing-image elastic bands, from bent starts. No saddle's vibrations were calculated. The search allows one vacancy, within 5.2 Å of the guest, and at most one host atom on a wrong site, so it leaves out clusters of vacancies. This is diffusion through the perfect lattice, while in a real film grain boundaries are often much faster.", "definitions": "The migration barrier is the highest saddle of the lowest path found on which the guest can travel without end, over the defect's lowest form. The pair has to travel as a whole, so the vacancy must also get round the guest, or leave it and come back. A binding energy is positive where the two attract. The activation energies are the highest saddle over the lone guest on its site, with and without the cost of making the vacancy, and hold at low temperature while few guests are paired. But where a vacancy costs less than the binding energy, most guests on these sites are paired in equilibrium, so the one with equilibrium vacancies counts from the pair, and equals the migration barrier. Clusters aren't allowed for. A guest that prefers another sort of site has to pay that difference too. A removed host atom goes to a reservoir at either of two limits. Each is where the host meets that pure element (body-centred cubic Ta; N₂ gas) or, if that comes first, where the other element's vacancies cost nothing. Each method has its own limits, which are named as in r²SCAN. These are outer bounds, which ignore antisites, the host's other compounds and any that the guest would form. A relaxation volume is by how much the defect would swell the crystal at a fixed shape (which the bulk modulus also assumes), and directions are on the conventional cell's three axes.", "known_errors": "Against measurements, the main method's activation energies with equilibrium vacancies, taken at a pure element's chemical potential or midway between the two and not at these records' narrower limits, were 51% off on average (2.25 eV, and at worst 101% too high, for Mo in MoSi₂) for 10 cases in TiC, ZrC, NbC, NiAl, MoSi₂, TiSi₂, CoSi₂ and TiN, and 9 were too high. That misses our mark for the values. The other functionals erred alike. The cell's size and the search's limits explain a part. The rest, which wasn't tested, is probably that real samples are off stoichiometry, and diffuse by clusters of defects or along boundaries. So diffusion in a real film may be many decades faster. The barrier wasn't checked apart from the other terms. In tests, a final mesh 1.6 times as dense moved 9 barriers by 0.01 eV on average (0.4% of their size, and 0.03 eV at most), and 21 vacancies' formation energies by 0.03 eV on average (1.4% of their size, and 0.13 eV at most). Cells of twice the size moved 14 barriers by 0.09 eV on average (3.0% of their size, and 0.39 eV at most), and 12 vacancies' formation energies by 0.07 eV on average (2.3% of their size, and 0.29 eV at most). VASP in our DFT code's place moved 7 barriers by 0.01 eV on average (0.3% of their size, and 0.02 eV at most), and 4 vacancies' formation energies by 0.01 eV on average (0.3% of their size, and 0.02 eV at most). The search can miss a lower path or form. Of 53 routes that a test searched again, twice as hard and with other potentials, 4 ended with a saddle or a resting form over 0.1 eV lower, and 2 with one that much higher, by up to 23% of the barrier. Binding energies are less sure in proportion. The denser mesh moved 7 of them by 0.03 eV on average (9% of their size, and 0.06 eV at most), and the larger cells moved 10 by 0.04 eV (10%, and 0.14 eV at most).", "doubts": ["Some of these results are doubtful; see the notes after them."], "host": {"name": "θ-TaN", "structure": "WC type", "space_group": "P-6m2 (187)", "r²SCAN lattice constants, Å": [2.936, 2.936, 2.885], "r²SCAN bulk modulus, GPa": 357, "supercell": "128 sites, at least 11.54 Å from their images", "formation energy, eV per atom": {"r²SCAN": -1.33, "PBEsol": -1.33, "RPBE": -0.94, "optB86b-vdW": -1.33}, "r²SCAN mean Bader charges, e": {"Ta": 1.66, "N": -1.66}, "r²SCAN chemical potentials, in eV from the pure elements'": {"Ta-rich": {"Ta": 0.0, "N": -2.65}, "N-rich": {"Ta": -2.65, "N": 0.0}}}, "values": {"migration barrier, eV": {"r²SCAN": 3.72, "PBEsol": 3.3, "RPBE": 3.27, "optB86b-vdW": 3.34}, "vacancy's formation energy, eV": {"against pure N": {"r²SCAN": 5.17, "PBEsol": 5.04, "RPBE": 4.18, "optB86b-vdW": 5.05}, "Ta-rich": {"r²SCAN": 2.52, "PBEsol": 2.37, "RPBE": 2.29, "optB86b-vdW": 2.38}, "N-rich": {"r²SCAN": 5.17, "PBEsol": 5.04, "RPBE": 4.18, "optB86b-vdW": 5.05}}, "activation energy with equilibrium vacancies, eV": {"Ta-rich": {"r²SCAN": 5.33, "PBEsol": 4.87, "RPBE": 4.74, "optB86b-vdW": 4.91}, "N-rich": {"r²SCAN": 7.98, "PBEsol": 7.54, "RPBE": 6.63, "optB86b-vdW": 7.58}}, "binding energy of the lowest pair, eV": {"r²SCAN": 0.91, "PBEsol": 0.81, "RPBE": 0.82, "optB86b-vdW": 0.81}, "activation energy at a fixed concentration of vacancies, eV": {"r²SCAN": 2.81, "PBEsol": 2.49, "RPBE": 2.45, "optB86b-vdW": 2.53}, "r²SCAN binding energy of a pair 5.09 Å apart, partly with the quicker settings, eV": 0.36, "the path's highest hop that moves the guest": {"in which": "the guest moves 2.7 Å", "its top over the lowest pair, eV": {"r²SCAN": 1.12, "PBEsol": 1.12, "RPBE": 1.08, "optB86b-vdW": 1.12}}, "directions": "That barrier is for travel within the (0 0 1) plane or any equivalent. A vacancy that goes further than 5.2 Å from the guest wasn't tried, and might open more directions at that barrier.", "migration barrier in all three dimensions (an upper bound), eV": {"r²SCAN": 5.76, "PBEsol": 5.73, "RPBE": 5.16, "optB86b-vdW": 5.6}, "agreement": "r²SCAN, PBEsol, RPBE and optB86b-vdW put the migration barrier from 3.27 to 3.72 eV, a spread of 12% of r²SCAN's value."}, "rates": {"about": "Each is log₁₀ of a rate in s⁻¹, as ν exp(−E/kT) with that functional's energy. ν is 12 THz, the frequency in a sine-shaped well of the limiting hop's r²SCAN height, length and mass. That leaves out the entropy and the number of equivalent hops, which can add two or more decades, and an error of 0.1 eV is 0.75 decades at 400 °C.", "one pair's passages over the highest saddle": {"100 °C": {"r²SCAN": -37.2, "PBEsol": -31.5, "RPBE": -31.1, "optB86b-vdW": -32.0}, "400 °C": {"r²SCAN": -14.8, "PBEsol": -11.7, "RPBE": -11.4, "optB86b-vdW": -11.9}, "800 °C": {"r²SCAN": -4.4, "PBEsol": -2.4, "RPBE": -2.3, "optB86b-vdW": -2.6}}}, "the lowest form, in r²SCAN": {"form": "The guest is on a site of N, 0.12 Å from its centre. Empty site: N (2.8 Å from the guest).", "guest's nearest atoms' distances, Å": {"Ta": [2.31, 2.31, 2.34, 2.34, 2.39, 2.39], "N": [2.92, 2.94, 2.94, 2.95]}, "guest's Bader charge, e": -0.92, "guest's Bader volume, Å³": 12.7, "guest's moment, μB": 0.09, "relaxation volume, Å³": 12.0, "atoms around the guest (x y z from it, Å)": "Ta -0.10 -1.73 -1.54; Ta -0.10 -1.73 1.54; Ta 1.49 1.00 1.51; Ta 1.49 1.00 -1.51; Ta -1.59 0.97 1.50; Ta -1.59 0.97 -1.50; N 2.91 0.13 0.00; N -0.07 0.09 -2.94; N -0.07 0.09 2.94; N -1.54 -2.51 0.00; N 1.43 2.66 0.00; N -3.03 0.10 0.00; N -1.56 2.65 0.00"}, "the highest saddle, in r²SCAN": {"on a hop in which": "an atom of N moves 2.94 Å", "that atom's nearest atoms' distances, Å": {"Ta": [2.04, 2.04, 2.33, 2.33, 2.33, 2.33], "N": [2.22]}, "guest's nearest atoms' distances, Å": {"Ta": [2.29, 2.29, 2.39, 2.39, 2.39, 2.39], "N": [2.96, 2.96, 2.97, 2.97]}, "guest's Bader charge, e": -0.93, "guest's Bader volume, Å³": 13.0, "guest's moment, μB": 0.0, "relaxation volume, Å³": 13.7, "atoms around the guest (x y z from it, Å)": "Ta 0.00 -1.67 -1.56; Ta 0.00 -1.67 1.56; Ta -1.52 1.04 -1.51; Ta -1.52 1.04 1.51; Ta 1.53 1.04 1.51; Ta 1.53 1.04 -1.51; N 0.00 0.16 -2.96; N 0.00 0.16 2.96; N -2.96 0.17 0.00; N 2.97 0.17 0.00; N 0.00 -2.98 0.00; N -1.50 2.71 0.00; N 1.50 2.71 0.00"}, "path": {"about": "Energies here are r²SCAN's with the quicker settings, over form A, which is the lowest with the final ones. These hops can be repeated without end, and each round advances the guest by 2.54 Å along [1 2 0] on average.", "forms": {"A": {"energy, eV": 0.0, "form": "The guest is on a site of N, 0.12 Å from its centre. Empty site: N (2.8 Å from the guest)."}, "B": {"energy, eV": 3.05, "form": "The guest is on a site of N, 0.08 Å from its centre. Empty or shared sites: N (3.0 Å from the guest), N (3.0 Å from the guest). An atom of N lies off the sites, 1.9 Å from the guest."}}, "hops": [{"from": "A", "to": "B", "in which": "an atom of N moves 1.69 Å", "top, eV": 3.28}, {"from": "B", "to": "A", "in which": "an atom of N moves 1.69 Å", "top, eV": 3.28}, {"from": "A", "to": "A", "in which": "an atom of N moves 2.94 Å", "top, eV": 3.78}, {"from": "A", "to": "A", "in which": "the guest moves 2.7 Å", "top, eV": 1.13}]}, "notes_on_the_results": {"doubts": ["In r²SCAN the guest and a vacancy on the N sites still attract by 0.36 eV when 5.09 Å apart. If that comes from the cell's size, that site's solution, binding and activation energies are off by up to as much."]}, "run_times": ["r²SCAN relaxation of the perfect supercell, in our DFT code (128 atoms): 56 s on 16 vCPUs (AMD EPYC).", "r²SCAN single points at the full cutoff, on the fine mesh with a search for lower electronic states, and on the coarse mesh, in our DFT code, 6 runs (127 to 128 atoms): 532 to 2,235 s each on 16 vCPUs (AMD EPYC, Intel Xeon).", "single points in PBEsol, RPBE, optB86b-vdW, in our DFT code, 4 runs (127 to 128 atoms): 117 to 8,044 s each on 8 vCPUs (AMD EPYC, Intel Xeon).", "relaxations of a reference crystal or molecule in each functional, in our DFT code, 8 runs (1 to 2 atoms): 5 to 23 s each on 8 vCPUs (AMD EPYC).", "a search for forms and paths with the learned potential PET-OMat-S 1.0, which only proposes structures (127 atoms): 941 s on 8 vCPUs (Intel Xeon).", "a stretch of the search for the lowest path, which is many r²SCAN relaxations and elastic bands, in our DFT code, 3 runs (127 atoms): 1,807 to 3,421 s each on 16 vCPUs (Intel Xeon).", "r²SCAN single points at the full cutoff, on the fine mesh with a search for lower electronic states, and on the coarse mesh, in our DFT code (127 atoms): 990 s on 32 vCPUs (AMD EPYC).", "a search for single sites' forms with the learned potential PET-OMat-S 1.0, which only proposes structures, 2 runs (127 to 128 atoms): 59 to 379 s each on 4 vCPUs (AMD EPYC, Intel Xeon).", "r²SCAN relaxations of one site, in our DFT code, 2 runs (127 to 128 atoms): 54 to 271 s each on 8 vCPUs (AMD EPYC, Intel Xeon)."]}